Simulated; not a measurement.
{"formula": "TlGaTe2", "space_group": "I4/mcm", "property": "relaxed structure and ground state", "method": {"name": "r²SCAN0", "program": "dft", "in_general": "The crystal is relaxed with density functional theory in a plane-wave PAW code, using r²SCAN0, a hybrid of r²SCAN with a quarter of exact exchange, with spin. DFT starts from a learned potential's guess (PET-MAD or PET-OMat) where that lies near the starting structure, and from the starting structure too where the guess goes far. A few collinear magnetic orders are tried wherever a moment survives, and the relaxation keeps the starting symmetry unless such an order lowers it. All this is at 0 K, for perfectly ordered crystals, without zero-point energy, spin–orbit coupling, a Hubbard U or long-range dispersion forces. Here r²SCAN relaxes each crystal first and searches its magnetic orders. r²SCAN0 then relaxes it again on a coarser k-mesh, and its energy is corrected to the usual mesh by the change that r²SCAN shows between the two. In HSE06, where we tested it, that leaves an error of about 2 meV per atom in an insulator, and up to 20 in a metal. Where both functionals give a crystal no moments and a gap of over 0.15 eV, and r²SCAN shows that the coarser mesh displaces its structure, that is corrected in the same way.", "caveats": ["Spin–orbit coupling, which is left out, may narrow this gap. In our tests on 202 insulators with thallium, pooled over methods from PBE and r²SCAN to hybrids and G₀W₀, it took 0.15 eV off the gap in the median, and up to 1.0."]}, "structure": {"cell": {"a": 8.571, "c": 6.87}, "sites": [["Tl", "4a", 0, 0, 0.25], ["Ga", "4b", 0, 0.5, 0.25], ["Te", "8h", 0.1649, 0.6649, 0]], "relaxed_in": "r²SCAN0", "starting_structure": "a measured one from the Crystallography Open Database", "before_relaxation": {"space_group": "I4/mcm", "cell": {"a": 8.429, "c": 6.865}, "sites": [["Tl", "4a", 0, 0, 0.25], ["Ga", "4b", 0, 0.5, 0.25], ["Te", "8h", 0.17, 0.67, 0]]}}, "values": {"volume_Å3_per_atom": 31.54, "density_g_per_cm3": 6.97, "formation_energy_eV_per_atom": -0.53, "band_gap_eV": 1.86, "least_direct_gap_eV": 1.86, "magnetic_order": "none"}, "measured": ["Measured at an unlisted temperature: a = 8.429 Å and c = 6.865 Å (Müller et al., Zeitschrift für anorganische und allgemeine Chemie 398, 207, 1973; COD 1527851). The relaxed volume is 3.5% larger. In the measured cell, the relaxed fractional coordinates put every atom within 0.07 Å of its measured place."], "notes_on_the_results": {"notes": ["Relaxed TlGaTe₂: space group I4/mcm, 8 atoms in the primitive cell, 31.54 Å³ per atom, 6.97 g/cm³", "Neighbours: Tl has 2 Tl at 3.43 Å and 8 Te at 3.63 Å. Ga has 4 Te at 2.64 Å [GaTe₄ tetrahedron, angles 99 to 115°]. Te has 2 Ga at 2.64 Å (81° apart) and 4 Tl at 3.63 Å. The shortest Ga–Ga distance is 3.43 Å.", "Formation energy: −0.530 eV per atom, from hcp Tl (space group P6_3/mmc), α-Ga (space group Cmce) and trigonal Te (space group P3_121).", "Magnetism: no moments.", "r²SCAN had relaxed the crystal to 31.76 Å³ per atom.", "Band gap (r²SCAN0): 1.86 eV, direct, at the zone-boundary point k = (1, 0, 0). Spin–orbit coupling, which is left out, may narrow this gap. In our tests on 202 insulators with thallium, pooled over methods from PBE and r²SCAN to hybrids and G₀W₀, it took 0.15 eV off the gap in the median, and up to 1.0. On this structure r²SCAN's gap is 0.88 eV, and direct. Here k is in the reciprocal axes of the conventional cell."]}, "run_times": {"this_calculation": ["r²SCAN single point, 3 runs (8 atoms): from 4 s (45 k-points) to 8 s (32 k-points, spin-polarised) on 4 vCPUs, summing to 18 s.", "r²SCAN relaxation, 2 runs (8 atoms): 14 s (96 k-points, 5 steps) and 43 s (192 k-points, 4 steps) on 4 vCPUs.", "r²SCAN0 relaxation (8 atoms, 45 k-points, 5 steps): 1.8 min on 16 vCPUs (Intel Xeon).", "r²SCAN single point with band energies, 3 runs (8 atoms, 96 k-points): from 5 s (bands at 8 k-points) to 9 s (bands at 59 k-points) on 4 vCPUs (AMD EPYC), summing to 19 s.", "r²SCAN0 single point (8 atoms, 4×4×4 k-mesh): 12 s on 16 vCPUs (AMD EPYC).", "r²SCAN0 single point with band energies (8 atoms, 4×4×4 k-mesh, bands at 5 k-points): 29 s on 16 vCPUs (AMD EPYC).", "Together these used 46 vCPU-minutes."]}}